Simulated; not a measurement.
{"formula": "ZrMn6Si6", "space_group": "P6/mmm", "property": "Bader charges", "method": {"name": "r²SCAN, with Bader's analysis of the density", "program": "our DFT code", "known_error": "In our tests on over 100 crystals, our DFT code's and VASP's mean charges of an element differed by 0.01 e in the median, and by about 0.3 e at most, in perchlorates, where our DFT code's match a calculation with all the electrons."}, "notes": ["Sites are numbered by element in the order of the structure's list, and are given only where an element's atoms differ by 0.05 e or more.", "A Bader charge is not an oxidation state: in a salt it's usually smaller, and in an alloy it also counts how the atoms share the space.", "Our own script averages the atoms' charges, and gives any maximum of the density on a bond between two like atoms of a non-metal or metalloid to those atoms.", "Electrons between the atoms, as in an electride, count as an atom's unless the density has a maximum there.", "The remaining notes are on the crystal's structure and ground state.", "r²SCAN can give a metal moments that are too large, or that the real one lacks, and can choose the wrong order."], "values": {"mean_charges_e": {"Zr": 1.61, "Mn": 0.14, "Si": -0.41}, "charges_of_unlike_sites_e": {"Si1": -0.73, "Si2": -0.14, "Si3": -0.37}, "mean_basin_volumes_Å3": {"Zr": 13.1, "Mn": 11.0, "Si": 15.0}}, "structure": {"cell": {"a": 4.973, "c": 7.876}, "sites": [["Zr", "1a", 0, 0, 0], ["Mn", "6i", 0.5, 0, 0.2499], ["Si", "2c", "1/3", "2/3", 0], ["Si", "2d", "1/3", "2/3", 0.5], ["Si", "2e", 0, 0, 0.3458]], "relaxed_in": "r²SCAN", "starting_structure": "a calculated one, made by putting other elements into a structure from the Materials Project or the Crystallography Open Database and relaxing it with the learned potential PET-OMat"}, "ground_state": {"method": "r²SCAN", "program": "our DFT code", "energy_above_hull_meV_per_atom": 3, "magnetic_order": "antiferromagnetic"}, "run_times": {"this_property": ["Our DFT code, r²SCAN single point with Bader charges (26 atoms, 400 k-points, spin-polarised): 44 s on 16 vCPUs (AMD EPYC)."]}}